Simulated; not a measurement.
{"formula": "La2Rh2In", "space_group": "P4/mbm", "property": "phonon spectrum", "method": {"name": "harmonic phonons by finite displacements in r²SCAN", "program": "The DFT code for the forces and phonopy 4.13 for the interpolation, with our own scripts for the force constants and sums", "known_error": "In our tests on crystals that r²SCAN makes metals without moments, the entropy at 298 K was typically 2% from the measured one and at worst 13% too low (13 crystals), the highest optical frequency at Γ, without any longitudinal shift, typically 4% and at worst 14% (14), and the zone's boundary wasn't tested."}, "notes": ["The force constants are from frozen waves at 7 distinct wavevectors, on a superlattice that is at least 15 Å across.", "The electrons are smeared by 0.15 eV, which weakens any anomaly that comes from the Fermi surface.", "The sums over the modes are given whether or not the crystal survives to each temperature, and leave out anharmonicity, thermal expansion and the electrons' part.", "The k-points can move a metal's low modes far: in our tests a denser mesh raised one by half in one metal, and made a large imaginary one real in another.", "An instability that the Fermi surface causes between the calculated wavevectors could be missed, as could a weak one to a uniform strain.", "The Debye temperature is that of a Debye spectrum with the same mean frequency, and can lie far from the usual one, which rests on the sound waves.", "The dispersion's lines are in the reciprocal axes of the conventional cell, and run from Γ up to the wave that doubles the primitive cell. A point with * is interpolated, which is least sure for the lowest branches, and can make a real mode imaginary."], "values": {"has_imaginary_modes": false, "highest_frequency_cm-1": 149, "optical_frequencies_at_gamma_cm-1": [49, 49, 51, 59, 59, 61, 62, 62, 71, 71, 78, 81, 84, 84, 85, 90, 90, 92, 93, 94, 107, 113, 113, 117, 143, 143, 146], "frequencies_at_zone_boundary_cm-1": {"A": [33, 33, 41, 41, 56, 56, 62, 62, 65, 65, 71, 71, 71, 71, 74, 74, 99, 99, 99, 99, 100, 100, 101, 101, 102, 102, 112, 112, 139, 139], "Z": [36, 48, 48, 52, 59, 59, 59, 63, 63, 63, 65, 69, 79, 79, 79, 79, 84, 84, 85, 88, 98, 98, 100, 105, 105, 108, 113, 126, 126, 133], "X": [38, 38, 39, 39, 52, 52, 59, 59, 62, 62, 66, 66, 72, 72, 75, 75, 79, 79, 84, 84, 102, 102, 105, 105, 120, 120, 120, 120, 144, 144], "M": [40, 40, 40, 40, 43, 43, 45, 45, 55, 55, 72, 72, 74, 74, 82, 82, 85, 85, 89, 89, 103, 103, 107, 107, 107, 107, 126, 126, 133, 133], "R": [44, 44, 48, 48, 59, 59, 60, 60, 63, 63, 67, 67, 74, 74, 78, 78, 89, 89, 91, 91, 101, 101, 101, 101, 105, 105, 118, 118, 135, 135]}, "dispersion_cm-1": {"(ζ, 0, 0)": {"ζ = 0": [0, 0, 0, 49, 49, 51, 59, 59, 61, 62, 62, 71, 71, 78, 81, 84, 84, 85, 90, 90, 92, 93, 94, 107, 113, 113, 117, 143, 143, 146], "ζ = 1/4*": [21, 21, 37, 48, 50, 50, 52, 57, 59, 64, 66, 67, 71, 77, 78, 78, 84, 84, 85, 88, 93, 99, 100, 107, 116, 116, 120, 131, 142, 149], "ζ = 1/2": [38, 38, 39, 39, 52, 52, 59, 59, 62, 62, 66, 66, 72, 72, 75, 75, 79, 79, 84, 84, 102, 102, 105, 105, 120, 120, 120, 120, 144, 144]}, "(ζ, ζ, 0)": {"ζ = 0": [0, 0, 0, 49, 49, 51, 59, 59, 61, 62, 62, 71, 71, 78, 81, 84, 84, 85, 90, 90, 92, 93, 94, 107, 113, 113, 117, 143, 143, 146], "ζ = 1/4*": [23, 28, 44, 45, 51, 52, 52, 52, 59, 60, 64, 70, 73, 75, 76, 77, 83, 86, 87, 90, 93, 99, 102, 107, 114, 120, 120, 131, 136, 146], "ζ = 1/2": [40, 40, 40, 40, 43, 43, 45, 45, 55, 55, 72, 72, 74, 74, 82, 82, 85, 85, 89, 89, 103, 103, 107, 107, 107, 107, 126, 126, 133, 133]}, "(0, 0, ζ)": {"ζ = 0": [0, 0, 0, 49, 49, 51, 59, 59, 61, 62, 62, 71, 71, 78, 81, 84, 84, 85, 90, 90, 92, 93, 94, 107, 113, 113, 117, 143, 143, 146], "ζ = 1/4*": [37, 37, 48, 56, 60, 61, 62, 62, 65, 69, 69, 72, 73, 77, 77, 80, 80, 81, 85, 87, 87, 103, 103, 105, 114, 114, 119, 124, 135, 135], "ζ = 1/2": [36, 48, 48, 52, 59, 59, 59, 63, 63, 63, 65, 69, 79, 79, 79, 79, 84, 84, 85, 88, 98, 98, 100, 105, 105, 108, 113, 126, 126, 133]}}, "density_of_states": {"bin_width_cm-1": 10, "percent_of_modes": [0, 0, 1, 4, 8, 10, 13, 15, 11, 9, 10, 7, 4, 5, 1]}, "mean_frequency_cm-1": 82, "mean_frequency_by_element_cm-1": {"La": 91, "Rh": 68, "In": 92}, "debye_temperature_of_the_mean_frequency_K": 157, "widest_gap_cm-1": 0, "zero_point_energy_meV_per_atom": 15.2, "vibrational_free_energy_meV_per_atom": {"50 K": 13, "100 K": 4, "200 K": -30, "298 K": -76, "600 K": -262, "1000 K": -569}, "vibrational_entropy_J_per_K_mol_atoms": {"50 K": 10.5, "100 K": 23.9, "200 K": 40.1, "298 K": 49.8, "600 K": 67.2, "1000 K": 79.9}, "isochoric_heat_capacity_J_per_K_mol_atoms": {"50 K": 16.0, "100 K": 22.0, "200 K": 24.2, "298 K": 24.6, "600 K": 24.9, "1000 K": 24.9}, "isochoric_specific_heat_at_298_K_J_per_g_K": 0.205, "mean_on_site_force_constant_N_per_m": {"La": 73, "Rh": 31, "In": 63}, "rms_displacement_along_one_axis_at_298_K_Å": {"La": 0.101, "Rh": 0.143, "In": 0.11}, "rms_displacement_along_one_axis_at_0_K_Å": {"La": 0.039, "Rh": 0.052, "In": 0.043}, "rms_displacement_by_axis_at_298_K_Å": {"La": {"c": 0.101, "perpendicular to c": 0.101}, "Rh": {"c": 0.131, "perpendicular to c": 0.149}, "In": {"c": 0.128, "perpendicular to c": 0.101}}}, "structure": {"cell": {"a": 7.676, "c": 3.969}, "sites": [["La", "4g", 0.1703, 0.6703, 0], ["Rh", "4h", 0.3639, 0.8639, 0.5], ["In", "2b", 0, 0, 0.5]], "relaxed_in": "r²SCAN", "starting_structure": "a calculated one from the Materials Project"}, "ground_state": {"method": "r²SCAN", "program": "dft", "energy_above_hull_meV_per_atom": 37, "magnetic_order": "none"}, "notes_on_the_results": {"notes": ["The zone's boundary is listed only where a wave doubles the cell. The softest mode there has 99% of its kinetic energy on Rh, and moves the atoms mostly perpendicular to c. Rh moves furthest.", "The spectrum has no gap wider than 6 cm⁻¹."]}, "run_times": {"this_property": ["r²SCAN single point (10 atoms, 512 k-points): 28 s on 4 vCPUs (AMD EPYC).", "r²SCAN single point, 33 runs: from 36 s (10 atoms, 512 k-points) to 5.3 min (40 atoms, 128 k-points) on 16 vCPUs (AMD EPYC), summing to 71 min.", "phonopy, phonon spectrum and thermal properties from given force constants (10 atoms): 1 s on 4 vCPUs (AMD EPYC).", "phonopy, phonon density of states from given force constants (10 atoms): 1 s on 4 vCPUs (AMD EPYC).", "phonopy, phonon dispersion from given force constants (10 atoms): 2 s on 4 vCPUs (AMD EPYC).", "Together these used 19 vCPU-hours."]}}